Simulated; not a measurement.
{"material": "amorphous Er₁O₀.₉₁N₀.₃₉ on monolayer MoSe₂", "family": "amorphous insulators on monolayer channels", "design": {"channel": "MoSe2", "host": "Er", "guest": null, "share": 0.3, "nitrogen": 0.3}, "what": "one periodic stack of amorphous Er₁O₀.₉₁N₀.₃₉ and monolayer MoSe₂, with two interfaces", "formula": "Er51Mo12H8N21O49Se24", "method": "A stack is periodic, with one perfect trigonal prismatic sheet of 12 formula units between the two faces of a film of the insulator. The film was melted and quenched alone by the learned potential PET-MAD, with every mass set to 25 u, and four hydrogens on each face, which extra anions balance (two H₂O in an oxide). Restraints kept it within 21 Å, the anions apart, and each hydrogen on an anion near its face. That potential, with D3's dispersion, laid the sheet on the film and set the stack's height. Then r²SCAN+rVV10 relaxed its atoms for up to about eight steps at Γ, and r²SCAN at one other k-point lined up the sheet and the film's middle by the potentials at their atoms. The insulator's edges are medians over 6 cells of the glass alone, which PET-MAD quenched and r²SCAN relaxed. They are from PBE0 with 1/ε∞ of exact exchange, in one snapshot of PET-MAD's zero-point and 300 K vibrations. The sheet is cut from the 2H crystal, as r²SCAN+rVV10 relaxes that. Its edges are the free sheet's in HSE06, each moved as spin–orbit coupling moves r²SCAN's. The code is our DFT code, but for the crystal, the spin–orbit shifts and the glass's ε∞, which are VASP's.", "check_against_measurements": {"summary": "This method failed its check, against 20 barriers for holes by photoemission on MoS₂ and WS₂ of one or more layers. A change of insulator was 1.31 eV off (root mean square), where 0.5 was allowed and predicting no change gives 1.28. The values were 1.0 eV off, and the worst, one each of TiO₂ and ZnO, 2.5 eV. Three changes of channel on silica were 0.95 eV off, against 0.57. Six conduction edges by internal photoemission were from 0.4 eV too low to 1.4 eV too high. These figures are from before hydrogen was tethered to the anions in the melt. The channel's gap, which the barrier for electrons subtracts, is unchecked, as are the density, the permittivity and the bonds.", "properties": {}}, "known_limit": "Where our DFT code holds a lanthanide's 4f shell in the core, it uses pslibrary's PAW files with an added f projector. That projector was set by agreement with VASP, so a repeat in VASP isn't wholly independent.", "caveats": ["The barriers rest on the dipoles of the film's faces, which the potential and the assumed amount of hydrogen set, and the standard errors leave that out. The potential feels no long-range field, and nothing keeps a film unpolarised. So a stack's barriers are for the film's middle, between faces whose own can differ by 2 eV. An insulator that is grown on a sheet may meet it quite differently, and its screening of the sheet's gap isn't included.", "A stack has a gap if r²SCAN gives it over 0.3 eV at its one k-point. The others are averaged in, and the mean is unsound if they are the majority.", "The learned potential treated Er as Y. DFT has Er with its 4f shell in the core, so the edges leave out any 4f levels.", "By our own rule, a cell is partly crystallised if its cations' strongest Bragg peak is over half a perfect crystal's. Glassy ones have 0.15 to 0.4 of it, and some lie between.", "The hybrid's gaps of these glasses can miss those of real films by about 2 eV either way. Silica's is 9.9 eV against a measured 8.9 (Afanas'ev and Stesmans, 2000).", "The quick quench leaves defects in some films, such as molecules of water, or silicon with under four anions."], "this_stack": {"electron_barrier_ev": null, "hole_barrier_ev": null, "r2scan_gap_at_one_k_point_ev": 0.035}, "mean_of_all_stacks": {"electron_barrier_ev": null, "hole_barrier_ev": null, "percent_with_a_gap": 25.0}, "partly_crystallised": false, "strongest_bragg_peak_of_the_cations": 0.271, "closest_pair_across_without_hydrogen": {"atoms": "Se–O", "angstrom": 2.97}, "hydrogens_on_no_anion": 0, "oxygens_with_two_or_more_hydrogens": 0, "quench_ps": 13.8, "structure_from_learned_potential": {"lattice_angstrom": [[11.46, 0.0, 0.0], [-5.73, 9.924, 0.0], [0.0, 0.0, 24.609]], "sites_fractional": [["Mo", 0.1742, 0.6724, 0.0518], ["Se", 0.8417, 0.3381, 0.9851], ["Se", 0.8457, 0.3415, 0.1195], ["Mo", 0.3405, 0.0039, 0.0537], ["Se", 0.0095, 0.673, 0.9834], ["Se", 0.0102, 0.6762, 0.1173], ["Mo", 0.1762, 0.1725, 0.0516], ["Se", 0.8405, 0.8377, 0.9833], ["Se", 0.8419, 0.8389, 0.1179], ["Mo", 0.3414, 0.5062, 0.0527], ["Se", 0.0082, 0.1716, 0.9839], ["Se", 0.0062, 0.1688, 0.1165], ["Mo", 0.5092, 0.8396, 0.0535], ["Se", 0.1757, 0.5062, 0.9845], ["Se", 0.1732, 0.5057, 0.1192], ["Mo", 0.5083, 0.3402, 0.053], ["Se", 0.179, 0.0078, 0.9847], ["Se", 0.1733, 0.0056, 0.1197], ["Mo", 0.6754, 0.6732, 0.0518], ["Se", 0.3433, 0.341, 0.9851], ["Se", 0.3402, 0.339, 0.1202], ["Mo", 0.839, 0.0032, 0.051], ["Se", 0.5073, 0.6727, 0.9855], ["Se", 0.5092, 0.6726, 0.1201], ["Mo", 0.6779, 0.1709, 0.0536], ["Se", 0.3416, 0.8383, 0.9862], ["Se", 0.3403, 0.8367, 0.1206], ["Mo", 0.8444, 0.5079, 0.0517], ["Se", 0.5099, 0.1706, 0.9887], ["Se", 0.5104, 0.1741, 0.1195], ["Mo", 0.0095, 0.8405, 0.0506], ["Se", 0.6745, 0.5046, 0.9848], ["Se", 0.6772, 0.5072, 0.1187], ["Mo", 0.0095, 0.3391, 0.0514], ["Se", 0.6724, 0.0043, 0.985], ["Se", 0.6764, 0.0053, 0.121], ["Er", 0.9897, 0.7217, 0.2807], ["Er", 0.0392, 0.0652, 0.799], ["O", 0.3823, 0.9477, 0.4735], ["Er", 0.3527, 0.8227, 0.2757], ["Er", 0.6865, 0.4517, 0.2453], ["Er", 0.6506, 0.9357, 0.3836], ["O", 0.2219, 0.1596, 0.5405], ["N", 0.2002, 0.8675, 0.3034], ["N", 0.2358, 0.6984, 0.8029], ["O", 0.3785, 0.7021, 0.6625], ["O", 0.0242, 0.9066, 0.6135], ["Er", 0.7204, 0.4067, 0.7881], ["O", 0.9758, 0.3131, 0.3238], ["O", 0.8643, 0.6393, 0.6357], ["O", 0.9964, 0.9725, 0.466], ["Er", 0.6796, 0.7095, 0.7814], ["Er", 0.3321, 0.8089, 0.7283], ["O", 0.0917, 0.3022, 0.2309], ["Er", 0.1381, 0.4925, 0.3614], ["Er", 0.6619, 0.5205, 0.6692], ["O", 0.4289, 0.4407, 0.5032], ["N", 0.5404, 0.3012, 0.3206], ["N", 0.5776, 0.491, 0.7937], ["O", 0.4484, 0.2383, 0.8796], ["O", 0.4424, 0.449, 0.636], ["Er", 0.9475, 0.1218, 0.2937], ["Er", 0.8111, 0.9579, 0.5197], ["O", 0.9359, 0.4872, 0.8371], ["O", 0.778, 0.3315, 0.2664], ["Er", 0.3529, 0.7495, 0.5775], ["Er", 0.3705, 0.2794, 0.7202], ["Er", 0.434, 0.281, 0.5699], ["O", 0.4476, 0.0391, 0.2398], ["Er", 0.7283, 0.4398, 0.5045], ["Er", 0.6338, 0.1294, 0.2945], ["O", 0.2891, 0.1522, 0.6476], ["Er", 0.5658, 0.4944, 0.3571], ["O", 0.8326, 0.0499, 0.851], ["Er", 0.6499, 0.8836, 0.6471], ["O", 0.9184, 0.4839, 0.5472], ["O", 0.7014, 0.7351, 0.6897], ["O", 0.696, 0.0255, 0.7145], ["O", 0.5568, 0.7988, 0.8067], ["Er", 0.3187, 0.1025, 0.3123], ["O", 0.3132, 0.5134, 0.8607], ["N", 0.7719, 0.72, 0.5125], ["O", 0.254, 0.6568, 0.4179], ["Er", 0.1831, 0.3324, 0.5259], ["Er", 0.6298, 0.0211, 0.8059], ["Er", 0.6007, 0.144, 0.6858], ["Er", 0.3199, 0.4527, 0.2699], ["O", 0.1614, 0.161, 0.3149], ["Er", 0.0971, 0.6001, 0.4891], ["N", 0.2661, 0.5624, 0.527], ["O", 0.3064, 0.4261, 0.742], ["O", 0.5461, 0.5589, 0.2624], ["O", 0.0074, 0.5657, 0.3242], ["Er", 0.8143, 0.426, 0.3616], ["N", 0.1353, 0.7933, 0.7045], ["N", 0.4655, 0.9573, 0.3526], ["O", 0.4628, 0.9507, 0.8664], ["Er", 0.8903, 0.2864, 0.8563], ["N", 0.1759, 0.7929, 0.5615], ["N", 0.2395, 0.5857, 0.2751], ["Er", 0.5696, 0.6129, 0.5539], ["Er", 0.9733, 0.5496, 0.6756], ["Er", 0.5059, 0.1373, 0.4199], ["N", 0.9356, 0.9014, 0.257], ["N", 0.5776, 0.8165, 0.5613], ["N", 0.8552, 0.5806, 0.7393], ["Er", 0.8624, 0.7571, 0.4319], ["Er", 0.3622, 0.5541, 0.4467], ["Er", 0.7047, 0.7744, 0.2846], ["O", 0.9105, 0.0709, 0.3798], ["N", 0.2798, 0.0717, 0.4049], ["O", 0.7791, 0.241, 0.7759], ["N", 0.2652, 0.1725, 0.796], ["Er", 0.9496, 0.7273, 0.5607], ["Er", 0.0006, 0.4469, 0.2475], ["Er", 0.1919, 0.9679, 0.4926], ["O", 0.7179, 0.5064, 0.4197], ["Er", 0.392, 0.3803, 0.8406], ["O", 0.1303, 0.8938, 0.8547], ["O", 0.6733, 0.2042, 0.8676], ["O", 0.9064, 0.5711, 0.2197], ["N", 0.5638, 0.2283, 0.5098], ["O", 0.4573, 0.0269, 0.7574], ["O", 0.0853, 0.4587, 0.7107], ["Er", 0.3915, 0.7359, 0.8643], ["O", 0.5805, 0.319, 0.7077], ["O", 0.363, 0.4824, 0.3581], ["O", 0.0262, 0.2612, 0.8002], ["O", 0.7128, 0.2064, 0.3795], ["O", 0.9539, 0.4389, 0.4283], ["N", 0.7004, 0.0317, 0.468], ["Er", 0.1787, 0.4778, 0.791], ["Er", 0.1257, 0.1431, 0.4048], ["N", 0.0973, 0.3164, 0.613], ["O", 0.8197, 0.3031, 0.6587], ["Er", 0.2469, 0.8428, 0.3933], ["N", 0.0537, 0.758, 0.4519], ["Er", 0.9032, 0.2794, 0.5813], ["Er", 0.9378, 0.8129, 0.697], ["O", 0.1636, 0.3507, 0.4331], ["O", 0.0024, 0.0709, 0.7113], ["Er", 0.55, 0.0268, 0.5302], ["O", 0.9074, 0.8381, 0.7854], ["O", 0.7762, 0.6051, 0.3118], ["N", 0.4707, 0.9899, 0.6229], ["O", 0.963, 0.2043, 0.5104], ["Er", 0.2706, 0.4797, 0.6612], ["O", 0.8383, 0.0482, 0.6052], ["O", 0.6631, 0.7434, 0.3729], ["Er", 0.8882, 0.2206, 0.43], ["Er", 0.0745, 0.1134, 0.6259], ["Er", 0.3476, 0.0437, 0.8326], ["Er", 0.9179, 0.2236, 0.7165], ["N", 0.71, 0.9735, 0.2911], ["Er", 0.2401, 0.937, 0.6324], ["O", 0.6396, 0.4662, 0.5789], ["Er", 0.0345, 0.6964, 0.8018], ["H", 0.0956, 0.2727, 0.1946], ["H", 0.9402, 0.9106, 0.2154], ["H", 0.4479, 0.0592, 0.2017], ["H", 0.0337, 0.9615, 0.2692], ["H", 0.6176, 0.154, 0.8979], ["H", 0.7992, 0.9891, 0.8816], ["H", 0.5285, 0.2648, 0.9], ["H", 0.1078, 0.8813, 0.8929]]}, "structure_after_r2scan": {"lattice_angstrom": [[11.46, 0.0, 0.0], [-5.73, 9.924, 0.0], [0.0, 0.0, 24.609]], "sites_fractional": [["Mo", 0.2026, 0.65, 0.0524], ["Se", 0.8719, 0.3185, 0.9854], ["Se", 0.8727, 0.3197, 0.1203], ["Mo", 0.3698, 0.9832, 0.0525], ["Se", 0.0376, 0.6505, 0.9841], ["Se", 0.0389, 0.652, 0.12], ["Mo", 0.2065, 0.1529, 0.0517], ["Se", 0.8701, 0.8168, 0.9844], ["Se", 0.8702, 0.8168, 0.1192], ["Mo", 0.3703, 0.4837, 0.0522], ["Se", 0.0371, 0.1508, 0.9847], ["Se", 0.0372, 0.1485, 0.1186], ["Mo", 0.5393, 0.8194, 0.0524], ["Se", 0.2036, 0.4841, 0.9846], ["Se", 0.2053, 0.4854, 0.1201], ["Mo", 0.5352, 0.318, 0.0523], ["Se", 0.2048, 0.9845, 0.9847], ["Se", 0.2032, 0.9842, 0.1195], ["Mo", 0.7033, 0.6503, 0.0521], ["Se", 0.3713, 0.3197, 0.984], ["Se", 0.3699, 0.3181, 0.1204], ["Mo", 0.868, 0.9829, 0.0518], ["Se", 0.5371, 0.6513, 0.9846], ["Se", 0.5374, 0.6514, 0.1197], ["Mo", 0.7055, 0.1494, 0.0528], ["Se", 0.37, 0.8158, 0.985], ["Se", 0.3704, 0.8169, 0.1201], ["Mo", 0.873, 0.487, 0.0527], ["Se", 0.5375, 0.1503, 0.9868], ["Se", 0.538, 0.1516, 0.1193], ["Mo", 0.0373, 0.8158, 0.0519], ["Se", 0.7039, 0.4835, 0.9848], ["Se", 0.7026, 0.4834, 0.12], ["Mo", 0.0387, 0.3185, 0.0526], ["Se", 0.7035, 0.9847, 0.9841], ["Se", 0.7045, 0.9838, 0.1206], ["Er", 0.974, 0.7268, 0.289], ["Er", 0.0321, 0.0778, 0.7915], ["O", 0.3698, 0.9622, 0.4785], ["Er", 0.335, 0.8335, 0.2863], ["Er", 0.6743, 0.4618, 0.2531], ["Er", 0.6426, 0.9494, 0.3872], ["O", 0.2163, 0.1722, 0.5385], ["N", 0.1822, 0.8727, 0.3154], ["N", 0.2399, 0.6898, 0.7933], ["O", 0.3759, 0.7106, 0.6593], ["O", 0.024, 0.9174, 0.6144], ["Er", 0.7221, 0.4232, 0.7772], ["O", 0.9604, 0.3221, 0.3321], ["O", 0.8587, 0.6443, 0.6287], ["O", 0.9893, 0.9806, 0.4653], ["Er", 0.6788, 0.7169, 0.7744], ["Er", 0.3338, 0.8173, 0.7223], ["O", 0.0703, 0.3123, 0.2372], ["Er", 0.1157, 0.5055, 0.3686], ["Er", 0.6558, 0.5289, 0.6604], ["O", 0.4157, 0.4484, 0.5007], ["N", 0.5274, 0.3131, 0.3266], ["N", 0.5768, 0.4974, 0.7908], ["O", 0.4712, 0.2307, 0.8725], ["O", 0.4407, 0.4669, 0.6238], ["Er", 0.9323, 0.1331, 0.3], ["Er", 0.7975, 0.9629, 0.5186], ["O", 0.9116, 0.4908, 0.8313], ["O", 0.7605, 0.3377, 0.2712], ["Er", 0.3562, 0.7651, 0.5779], ["Er", 0.3672, 0.2879, 0.7176], ["Er", 0.4306, 0.3003, 0.5648], ["O", 0.4263, 0.0433, 0.2481], ["Er", 0.7359, 0.4437, 0.5052], ["Er", 0.6173, 0.1359, 0.2995], ["O", 0.283, 0.164, 0.6452], ["Er", 0.557, 0.5063, 0.3639], ["O", 0.8361, 0.059, 0.839], ["Er", 0.6516, 0.8896, 0.6452], ["O", 0.9135, 0.4725, 0.5565], ["O", 0.6959, 0.7373, 0.6849], ["O", 0.6924, 0.0348, 0.7099], ["O", 0.5614, 0.8068, 0.8006], ["Er", 0.2991, 0.108, 0.3209], ["O", 0.3256, 0.5133, 0.8524], ["N", 0.7665, 0.7414, 0.5125], ["O", 0.232, 0.6609, 0.4271], ["Er", 0.1697, 0.3358, 0.5261], ["Er", 0.628, 0.0241, 0.7997], ["Er", 0.5936, 0.1497, 0.6834], ["Er", 0.3095, 0.4698, 0.2809], ["O", 0.1438, 0.165, 0.3212], ["Er", 0.0874, 0.604, 0.5004], ["N", 0.2578, 0.5662, 0.5356], ["O", 0.3028, 0.4301, 0.7245], ["O", 0.5308, 0.5721, 0.2699], ["O", 0.9817, 0.5669, 0.3316], ["Er", 0.7916, 0.4287, 0.368], ["N", 0.1451, 0.8167, 0.704], ["N", 0.4516, 0.961, 0.3597], ["O", 0.4574, 0.9482, 0.86], ["Er", 0.8777, 0.2939, 0.8472], ["N", 0.1616, 0.7855, 0.5644], ["N", 0.2217, 0.5966, 0.2858], ["Er", 0.5607, 0.6212, 0.5502], ["Er", 0.9541, 0.5302, 0.6582], ["Er", 0.4937, 0.1453, 0.4233], ["N", 0.9203, 0.905, 0.2679], ["N", 0.5733, 0.8263, 0.5603], ["N", 0.8585, 0.5873, 0.7282], ["Er", 0.8546, 0.7651, 0.4354], ["Er", 0.342, 0.5573, 0.4497], ["Er", 0.6924, 0.7854, 0.2918], ["O", 0.8964, 0.0826, 0.384], ["N", 0.266, 0.0826, 0.4104], ["O", 0.7652, 0.2459, 0.7725], ["N", 0.2664, 0.1869, 0.7959], ["Er", 0.9453, 0.753, 0.5591], ["Er", 0.9817, 0.4534, 0.2568], ["Er", 0.1816, 0.9891, 0.4925], ["O", 0.709, 0.5194, 0.4245], ["Er", 0.4086, 0.3779, 0.8439], ["O", 0.1359, 0.8754, 0.8444], ["O", 0.6778, 0.1739, 0.8771], ["O", 0.8971, 0.5827, 0.2262], ["N", 0.5629, 0.2411, 0.509], ["O", 0.4576, 0.0328, 0.7539], ["O", 0.0772, 0.4672, 0.7048], ["Er", 0.3911, 0.733, 0.8537], ["O", 0.5755, 0.3296, 0.6997], ["O", 0.3588, 0.4972, 0.3651], ["O", 0.0205, 0.2758, 0.7948], ["O", 0.6954, 0.2101, 0.3818], ["O", 0.9202, 0.4423, 0.4387], ["N", 0.6888, 0.0447, 0.4699], ["Er", 0.1929, 0.4737, 0.7808], ["Er", 0.1077, 0.1546, 0.4093], ["N", 0.0817, 0.3161, 0.6101], ["O", 0.8101, 0.3047, 0.6554], ["Er", 0.2392, 0.8507, 0.4032], ["N", 0.042, 0.764, 0.4642], ["Er", 0.8879, 0.2647, 0.579], ["Er", 0.9364, 0.8032, 0.6944], ["O", 0.1489, 0.3661, 0.4349], ["O", 0.0039, 0.1007, 0.7085], ["Er", 0.5416, 0.0413, 0.531], ["O", 0.9003, 0.8532, 0.7775], ["O", 0.76, 0.6094, 0.3171], ["N", 0.4592, 0.9971, 0.6217], ["O", 0.9563, 0.2045, 0.5075], ["Er", 0.2636, 0.4905, 0.649], ["O", 0.8329, 0.0476, 0.6029], ["O", 0.6612, 0.7609, 0.377], ["Er", 0.8711, 0.2297, 0.4325], ["Er", 0.0712, 0.1217, 0.6262], ["Er", 0.3429, 0.0433, 0.8249], ["Er", 0.9149, 0.2379, 0.7132], ["N", 0.6993, 0.9875, 0.2952], ["Er", 0.2364, 0.9497, 0.6311], ["O", 0.6376, 0.4789, 0.5723], ["Er", 0.042, 0.6866, 0.7906], ["H", 0.0759, 0.2813, 0.2013], ["H", 0.9336, 0.9163, 0.2267], ["H", 0.4252, 0.0672, 0.2106], ["H", 0.0146, 0.9665, 0.2837], ["H", 0.5949, 0.0901, 0.8881], ["H", 0.7975, 0.9943, 0.8681], ["H", 0.5548, 0.2367, 0.8849], ["H", 0.092, 0.8721, 0.8782]]}, "definitions": "The barrier for holes is the channel's valence edge less the insulator's, and that for electrons is the insulator's conduction edge less the channel's. By our own rule, the glass's valence edge passes over one filled level for every 20 anions, which in oxides usually puts it 0.2 to 0.7 eV under the highest, and with nitrogen can put it further. Its conduction edge passes over up to as many empty levels that are spread over fewer than ten atoms.", "notes_on_the_results": {"why_null": "Most of this design's stacks have no gap, so charge can cross their interfaces and pin the line-up. The mean barriers are left null, as are those of each stack with no gap."}, "run_times": ["r²SCAN and HSE06 on the channel in our DFT code, 2 runs (3 to 12 atoms): 10 to 58 s each on 16 vCPUs (AMD EPYC).", "melt, quench and vibrations of the glass with PET-MAD, 6 runs (99 atoms): 1,935 to 2,659 s each on 4 vCPUs (AMD EPYC).", "r²SCAN relaxation of the glass in our DFT code, 6 runs (99 atoms): 198 to 2,080 s each on 16 vCPUs (AMD EPYC, Intel Xeon).", "levels of the glass in our DFT code, once with HSE06 and twice with dielectric-dependent PBE0, 6 runs (99 atoms): 238 to 650 s each on 16 vCPUs (AMD EPYC, Intel Xeon).", "melt and quench of the film with PET-MAD, 16 runs (129 atoms): 1,368 to 2,570 s each on 4 vCPUs (AMD EPYC, Intel Xeon).", "relaxation of the sheet on the film with PET-MAD and D3, 16 runs (165 atoms): 214 to 756 s each on 4 vCPUs (AMD EPYC).", "r²SCAN+rVV10 relaxation of the stack in our DFT code, 16 runs (165 atoms): 118 to 369 s each on 16 vCPUs (AMD EPYC, Intel Xeon)."]}